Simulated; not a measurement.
{"formula": "WNiP2", "space_group": "P6_3/mmc", "property": "surface energy and work function", "of": {"face": "(1 0 -1 0)", "termination": "P, with WNi at 0.96 Å beneath it as cut"}, "method": {"name": "r²SCAN on a slab", "program": "dft", "known_error": "In our r²SCAN tests, work functions were 0.2 eV too low on average and up to 0.7 (37 faces of 16 crystals), and five elements' mean surface energies within 21% of measurement; compounds' are untested."}, "notes": ["The slab has no spin, so any moment that Ni would take up at the face is left out.", "The surface stress is rough: in our test on one face of a metal, it went from 0.8 to 1.9 N/m with the mesh and the thickness.", "The cut breaks 10.7 Ni–P (2.30 Å), 10.7 W–P (2.46 Å) and 10.7 W–W (3.33 Å) bonds per nm², for the two new faces together.", "The slab is bare and stoichiometric. A learned potential (PET-OMat) chose its cut and starting positions, from which r²SCAN relaxed it. A reconstruction may have been missed, and no other thickness was tried.", "The values leave out spin–orbit coupling."], "caution": "The crystal's structure or ground state is in some doubt; see the notes after the results.", "values": {"surface_energy_J_per_m2": 1.86, "work_function_eV": 5.06, "tensile_surface_stress_averaged_over_directions_N_per_m": 1.7, "outer_atoms_move_out_from_slab_middle_A": {"P": 0.07}}, "structure": {"cell": {"a": 3.331, "c": 11.174}, "sites": [["W", "2b", 0, 0, 0.25], ["Ni", "2a", 0, 0, 0], ["P", "4f", "1/3", "2/3", 0.1127]], "relaxed_in": "r²SCAN", "starting_structure": "a calculated one from the Materials Project", "slab": {"atoms": 32, "thickness_A": 11.5, "surface_cell": {"a": 3.33, "b": 11.17, "gamma": 90.0}}}, "ground_state": {"method": "r²SCAN", "program": "dft", "energy_above_hull_meV_per_atom": 0, "magnetic_order": "none"}, "notes_on_the_results": {"notes": ["The remaining notes are on the crystal's structure and ground state.", "Learned potentials relaxed some other structures of this formula and put them higher, and DFT didn't calculate them, so one may still be lower."]}, "run_times": {"this_property": ["The learned potential PET-OMat, first guess at the structure, which DFT may not use (8 atoms): 6 s on 4 vCPUs (Intel Xeon).", "The learned potential PET-OMat, screening and relaxations of candidate slabs, 3 runs (at most 112 atoms): from 18 s (1 face) to 2.9 min (14 faces) on 16 vCPUs, summing to 3.7 min.", "r²SCAN relaxation in a fixed cell, 3 runs (cell with vacuum, 6 steps): from 15 s (16 atoms, 77 k-points) to 68 s (48 atoms, 33 k-points) on 16 vCPUs, summing to 2.1 min.", "r²SCAN relaxation in a fixed cell (8 atoms, 121 k-points, cell with vacuum, 4 steps): 15 s on 4 vCPUs (AMD EPYC).", "r²SCAN single point (48 atoms, 68 k-points, cell with vacuum): 4 s on one H100 GPU.", "r²SCAN single point, 3 runs: from 15 s (16 atoms, 170 k-points, cell with vacuum) to 68 s (8 atoms, 2,244 k-points) on 16 vCPUs, summing to 2.1 min.", "r²SCAN single point, 4 runs: from 15 s (8 atoms, 1,734 k-points) to 1.9 min (16 atoms, 1,020 k-points) on 4 vCPUs, summing to 3.3 min.", "Together these used 2.4 vCPU-hours and 4 s of an H100.", "These runs were for 4 cuts of its faces together."]}}